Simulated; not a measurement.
{"formula": "La2IrAl3", "space_group": "R-3m", "property": "plasma frequency and Fermi velocity", "method": {"name": "r²SCAN", "program": "The DFT code and BoltzTraP2 26.3.1", "known_error": "In our tests on 28 metals, its plasma frequencies missed the measured ones by 13% in the median and were mostly too high, most of all in the magnets Fe and FeSn, at 1.7 and 2.6 times the measured."}, "notes": ["BoltzTraP2 interpolated the bands from 489 irreducible k-points. The sums over the Fermi surface are at 300 K, without spin–orbit coupling. The plasma frequency is Drude's, unscreened. All electrons are taken to have one mean free path λ, which isn't calculated. Correlations that make electrons heavier are left out."], "values": {"plasma_frequency_eV": 3.39, "rms_fermi_velocity_1e5_m_per_s": 5.1, "resistivity_times_mean_free_path_1e-16_ohm_m2": 23.5, "lowest_plasma_frequency_eV": 3.31, "highest_plasma_frequency_eV": 3.53, "resistivity_times_mean_free_path_along_best_axis_1e-16_ohm_m2": 23.3, "resistivity_times_mean_free_path_along_worst_axis_1e-16_ohm_m2": 23.6}, "structure": {"cell": {"a": 5.61, "c": 13.676}, "sites": [["La", "6c", 0, 0, 0.3735], ["Ir", "3a", 0, 0, 0], ["Al", "9d", 0.5, 0, 0.5]], "relaxed_in": "r²SCAN", "starting_structure": "a calculated one from the Alexandria database"}, "ground_state": {"method": "r²SCAN", "program": "dft", "energy_above_hull_meV_per_atom": 68, "magnetic_order": "none"}, "notes_on_the_results": {"notes": ["The plasma frequency is 3.31 eV in the ab plane and 3.53 along c, with a root mean square of 3.39. On their own k-mesh, these sums have 0.35 states per eV and atom at the Fermi level.", "The resistivity times λ is 23.6 × 10⁻¹⁶ Ω m² in the ab plane and 23.3 along c, with a harmonic mean of 23.5.", "The remaining notes are on the crystal's structure and ground state.", "Another structure of this formula, one from Alexandria in space group P6_3/mmc, lies 48 meV per atom below the crystal."]}, "run_times": {"this_property": ["r²SCAN single point with band energies, 2 runs (6 atoms, 7×7×7 k-mesh): 12 s (bands at 77 k-points) and 15 s (bands at 189 k-points) on 4 vCPUs (Intel Xeon).", "r²SCAN single point with band energies, 3 runs (6 atoms, 7×7×7 k-mesh): from 6 s (bands at 489 k-points) to 8 s (bands at 320 k-points) on 16 vCPUs, summing to 21 s.", "BoltzTraP2, band interpolation and Boltzmann transport, 3 runs (6 atoms, 5 bands): from 4 s (77 irreducible k-points) to 8 s (489 irreducible k-points) on 4 vCPUs (AMD EPYC), summing to 17 s.", "Together these used 8.5 vCPU-minutes."]}}